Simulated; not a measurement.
{"formula": "BaMg2PdAl", "space_group": "P4/mmm", "property": "Bader charges", "method": {"name": "r²SCAN, with Bader's analysis of the density", "program": "our DFT code", "known_error": "In our tests on over 100 crystals, our DFT code's and VASP's mean charges of an element differed by 0.01 e in the median, and by about 0.3 e at most, in perchlorates, where our DFT code's match a calculation with all the electrons."}, "notes": ["A Bader charge is not an oxidation state: in a salt it's usually smaller, and in an alloy it also counts how the atoms share the space.", "Our own script averages the atoms' charges, and gives any maximum of the density on a bond between two like atoms of a non-metal or metalloid to those atoms.", "Electrons between the atoms, as in an electride, count as an atom's unless the density has a maximum there.", "The remaining notes are on the crystal's structure and ground state.", "r²SCAN can give a metal moments that are too large, or that the real one lacks, and can choose the wrong order."], "structure": {"cell": {"a": 5.13, "c": 4.894}, "sites": [["Ba", "1a", 0, 0, 0], ["Mg", "2e", 0, 0.5, 0.5], ["Pd", "1d", 0.5, 0.5, 0.5], ["Al", "1c", 0.5, 0.5, 0]], "relaxed_in": "r²SCAN", "starting_structure": "a calculated one from the Alexandria database"}, "values": {"mean_charges_e": {"Ba": 0.94, "Mg": 1.22, "Pd": -4.09, "Al": 0.71}, "mean_basin_volumes_Å3": {"Ba": 31.6, "Mg": 11.5, "Pd": 53.1, "Al": 21.0}}, "ground_state": {"method": "r²SCAN", "program": "our DFT code", "energy_above_hull_meV_per_atom": 68, "magnetic_order": "ferromagnetic"}, "run_times": {"this_property": ["Our DFT code, r²SCAN single point with Bader charges (5 atoms, 768 k-points, spin-polarised): 51 s on 4 vCPUs (AMD EPYC)."]}}